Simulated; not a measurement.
{"formula": "Li5Zn2Al2", "space_group": "P-3m1", "property": "relaxed structure and formation energy", "method": {"name": "r²SCAN", "program": "our DFT code", "known_error": "On alloys and other crystals with few anions or none in our tests, it missed measured formation enthalpies by 0.05 eV per atom and volumes by 1.5% on average. Its competing phases and elements may have used any of our builds. Put on one zero, their energies agreed within 0.13 meV per atom in nine of ten, but about one magnetic run in fifty ended in another state."}, "notes": ["A learned potential took the relaxation's first steps, and DFT finished it. No distortion of lower symmetry was looked for, except any that an order of spins or orbitals brings, so the crystal may be unstable against one.", "The hull is built from a list of measured and predicted phases of these elements, in the same method. Most of those were relaxed by a learned potential and then loosely by DFT, which in a few left the potential's cell as it was.", "The states at the Fermi level are averaged over about 0.1 eV.", "A label such as Li1 counts that element's sites, in the structure's order.", "The formation energy is relative to bcc Li, hcp Zn and fcc Al.", "Our list of phases has no other structure of this formula, so none was compared."], "structure": {"cell": {"a": 4.378, "c": 8.197}, "sites": [["Li", "1a", 0, 0, 0], ["Li", "2d", "1/3", "2/3", 0.1287], ["Li", "2d", "1/3", "2/3", 0.4551], ["Zn", "2d", "1/3", "2/3", 0.7725], ["Al", "2c", 0, 0, 0.3289]], "relaxed_in": "r²SCAN", "before_relaxation": {"source": "a calculated one, made by putting other elements into a structure from the Materials Project or the Crystallography Open Database and relaxing it with the learned potential PET-OMat", "space_group": "P-3m1", "cell": {"a": 4.415, "c": 8.223}, "sites": [["Li", "1a", 0, 0, 0], ["Li", "2d", "1/3", "2/3", 0.1304], ["Li", "2d", "1/3", "2/3", 0.4566], ["Zn", "2d", "1/3", "2/3", 0.776], ["Al", "2c", 0, 0, 0.3307]]}}, "values": {"formation_energy_eV_per_atom": -0.209, "energy_above_hull_meV_per_atom": 2, "cohesive_energy_eV_per_atom": 2.21, "band_gap_eV": 0.0, "states_at_fermi_level_per_eV_per_atom": 0.26, "unenhanced_sommerfeld_coefficient_mJ_per_K2_per_mol_of_atoms": 0.62, "density_g_per_cm3": 2.68, "volume_Å3_per_atom": 15.12, "magnetic_order": "none", "dimensions_of_bonding": 3, "is_polar": false, "nearest_neighbours_Å": {"Li–Zn": 2.6, "Zn–Al": 2.66, "Li–Al": 2.7}, "neighbours": {"Li1": "2 Al at 2.70 Å, 6 Li at 2.74 Å and 6 Zn at 3.14 Å", "Li2": "4 Zn (3 at 2.65 and 1 at 2.92 Å), 4 Li (1 at 2.68 and 3 at 2.74 Å) and 3 Al at 3.01 Å", "Li3": "1 Zn at 2.60 Å, 4 Li (3 at 2.63 and 1 at 2.68 Å) and 6 Al (3 at 2.73 and 3 at 3.09 Å)", "Zn": "11 Li at 2.60 to 3.14 Å and 3 Al at 2.66 Å", "Al": "3 Zn at 2.66 Å, 10 Li at 2.70 to 3.09 Å and 1 Al at 2.80 Å"}, "lowest_mixture_of_other_formulas": [{"formula": "Li2ZnAl", "space_group": "F-43m", "share_of_atoms": 0.547, "formation_energy_eV_per_atom": -0.236, "structure_is_from": "Alexandria"}, {"formula": "Li12Zn5Al3", "space_group": "R3m", "share_of_atoms": 0.342, "formation_energy_eV_per_atom": -0.189, "structure_is_from": "our own calculations"}, {"formula": "Li9Al4", "space_group": "C2/m", "share_of_atoms": 0.111, "formation_energy_eV_per_atom": -0.156, "structure_is_from": "the Materials Project"}], "energy_above_that_mixture_meV_per_atom": 2}, "repeats": [{"of": "relaxation and ground state", "report": ["VASP relaxed Li₅Zn₂Al₂ again in r²SCAN, from our DFT code's structure but with its own starting spins, with VASP's own PAW files and energies of the elements. Our DFT code's values are in brackets.", "It has space group P-3m1, with a = 4.381 Å (4.378 Å), c = 8.193 Å (8.197 Å), and no atom shifted by more than 0.004 Å within the cell.", "Formation energy: −0.211 eV per atom (−0.209).", "Volume: 15.13 Å³ per atom (15.12).", "Gap: 0.00 eV (0.00)."], "run_times": {"this_calculation": ["The learned potential PET-OMat, finite-difference Hessian to precondition DFT's relaxation, 2 runs (9 atoms): 9 to 11 s each on 4 vCPUs (Intel Xeon)."]}}], "notes_on_the_results": {"notes": ["No moments survive from a start with parallel spins."]}, "run_times": {"relaxation_and_ground_state": ["The learned potential PET-MAD, first guess at the structure, which DFT may not use (9 atoms): 10 s on 4 vCPUs (AMD EPYC).", "Our DFT code, r²SCAN single point, 4 runs (9 atoms): from 6 s (288 k-points, light settings) to 11 s (726 k-points) on 4 vCPUs (Intel Xeon), summing to 35 s.", "Our DFT code, r²SCAN relaxation, 2 runs (9 atoms): 6 s (726 k-points, 4 steps) and 8 s (375 k-points, 5 steps) on 16 vCPUs (Intel Xeon).", "Our DFT code, r²SCAN single point with band energies (9 atoms, 405 k-points, bands at 208 k-points): 5 s on 16 vCPUs (Intel Xeon).", "Together these used 8.1 vCPU-minutes."]}}